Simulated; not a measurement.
{"formula": "AgNiRuF6", "space_group": "P-31c", "property": "a calculation that gave no result", "of": {"calculation": "the dielectric response"}, "method": {"name": "the dielectric response, for the crystal as relaxed in r²SCAN+U (U = 2.4 eV on Ni)", "program": "dft"}, "notes": ["Perturbation theory here doesn't take r²SCAN+U with spin. So this calculation moves atoms for the vibrations and the Born charges, and takes the electronic permittivity from HSE06, or failing that from PBEsol. It also repeats the whole in PBEsol, for comparison.", "The remaining notes are on the crystal's structure and ground state.", "r²SCAN+U can choose the wrong magnetic order, or give one to a crystal that really has none."], "caution": "The crystal's structure or ground state is in some doubt; see the notes after the results.", "structure": {"cell": {"a": 5.315, "c": 10.381}, "sites": [["Ag", "2b", 0, 0, 0], ["Ni", "2c", "1/3", "2/3", 0.25], ["Ru", "2d", "2/3", "1/3", 0.25], ["F", "12i", 0.0012, 0.3558, 0.6485]], "relaxed_in": "r²SCAN+U (U = 2.4 eV on Ni)", "starting_structure": "a calculated one from the Alexandria database"}, "ground_state": {"method": "r²SCAN+U", "program": "dft", "energy_above_hull_meV_per_atom": 56, "magnetic_order": "ferromagnetic", "kind_of_order_is_decided_in_this_method": false}, "notes_on_the_results": {"notes": ["With an atom moved, the Berry phase couldn't be found, as happens where a gap nearly closes.", "The remaining notes are on the crystal's structure and ground state.", "The magnetic order is undecided, since the lowest states are too close to rank with confidence.", "The gap depends on the order: in r²SCAN+U and on the same k-points, another state, with opposed spins and no net moment, has a gap that is 0.06 eV wider.", "The crystal has moments on Ru, which has no U, and in our tests on such compounds the gap in r²SCAN+U was typically a third of HSE06's.", "The ground state leaves out spin–orbit coupling, which is strong on Ru, and can change or remove the moments, and with them the order and any gap."]}, "run_times": {"this_calculation": ["r²SCAN+U single point with Berry-phase polarisation, stopped by an error, 2 runs (18 atoms, 196 k-points, spin-polarised): 46 to 51 s each on 16 vCPUs (Intel Xeon)."]}}